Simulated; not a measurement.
{"formula": "Mn3Au7", "space_group": "C2/m", "property": "magnetic ground state among collinear orders", "method": {"name": "r²SCAN", "program": "dft", "known_error": "On metals of V to Ni other than oxides and halides in our tests, it told rightly whether a magnet has a net moment or is an antiferromagnet in 82 of 96, made strong magnets' net moments 14% too large on average, and gave moments to 13 of 22 that have no magnetic order. Its competing phases and elements may have used any of our builds. Put on one zero, their energies agreed within 0.13 meV per atom in nine of ten, but about one magnetic run in fifty ended in another state."}, "notes": ["The moments are spins alone, and a site's is that within a sphere whose radius is about 0.4 of its atom's shortest bond.", "A label such as Mn1 counts that element's sites, in the structure's order.", "The values with spin–orbit coupling rest on a further run, with no atom moved and the spins started along c. All the others leave it out.", "Plain r²SCAN's moments in the antiferromagnetic metals that we tested were about right where the measured ones are large, but 1 to 2 μB too high where those are about 2 μB or less. Plain r²SCAN also gives moments, small or large, to many metals that have no magnetic order."], "caution": "Some of these results are doubtful; see the notes after them.", "values": {"magnetic_order": "antiferromagnetic", "kind_of_order_is_decided_in_this_method": true, "net_moment_μB_per_formula_unit": 0.0, "site_moments_μB": {"Mn1": [4.36, -4.36], "Mn2": [4.27, -4.27], "Au2": [0.04, -0.04], "Au4": [0.04, -0.04]}, "with_spin_orbit": {"sizes_of_spin_moments_μB": {"Mn": 4.29}}, "without_it_on_the_same_k_points": {"sizes_of_spin_moments_μB": {"Mn": 4.29}}, "list_of_orders": [{"order": "the ground state's order (spins opposed in all of the Mn2–Mn2 pairs at 3.01 Å, all of the Mn1–Mn2 pairs at 4.01 Å and none at 4.09 Å)", "energy_meV_per_magnetic_atom": -68}, {"order": "spins opposed in none of the Mn2–Mn2 pairs at 3.01 Å, none of the Mn1–Mn2 pairs at 4.01 Å and all at 4.09 Å", "energy_meV_per_magnetic_atom": -47}, {"order": "spins opposed in half of the Mn2–Mn2 pairs at 3.01 Å, none of the Mn1–Mn2 pairs at 4.01 Å and all at 4.09 Å", "energy_meV_per_magnetic_atom": -43}, {"order": "parallel spins", "energy_meV_per_magnetic_atom": 0}]}, "structure": {"cell": {"a": 14.741, "b": 4.106, "c": 5.753, "beta": 103.84}, "sites": [["Mn", "2a", 0, 0, 0], ["Mn", "4i", 0.1992, 0, 0.6118], ["Au", "2c", 0, 0, 0.5], ["Au", "4i", 0.2019, 0, 0.1184], ["Au", "4i", 0.3955, 0, 0.6898], ["Au", "4i", 0.4019, 0, 0.1939]], "relaxed_in": "r²SCAN", "starting_structure": "a calculated one from the Alexandria database"}, "ground_state": {"method": "r²SCAN", "program": "dft", "energy_above_hull_meV_per_atom": 44}, "notes_on_the_results": {"notes": ["By their coarse meshes of k-points, the list's energies can be several meV off.", "Spins are opposed in all of the Mn2–Mn2 pairs at 3.01 Å and in all of the Mn1–Mn2 pairs at 4.01 Å. The spins form (001) layers 1.2 to 2.2 Å apart, three up and three down.", "This is the lowest state found from 21 collinear starts. The list's distances and energies, per Mn, are from rougher runs with fewer k-points, on one structure close to the final one. With the two compared states relaxed and with the full k-points, this state lies 60 meV per Mn below parallel spins. The list leaves out further states, from −41 up."]}}